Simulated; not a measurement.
{"formula": "SrCuO2", "space_group": "P4/mmm", "property": "surface energy and work function", "of": {"face": "(0 0 1)", "termination": "half a plane of Sr, with CuO2 at 1.72 Å beneath it as cut"}, "method": {"name": "r²SCAN on a slab", "program": "dft", "known_error": "In our r²SCAN tests on four faces of Fe and Ni, work functions were 0.25 to 1.0 eV too low, and Fe's mean surface energy matched measurement; other magnets' are untested."}, "notes": ["Those differ slightly, which adds to the error of any difference between the runs, and can by itself fail a check.", "The slab was started in the crystal's magnetic order, and no other was tried at the face.", "The surface stress is rough: in our test on one face of a metal, it went from 0.8 to 1.9 N/m with the mesh and the thickness.", "The moments are sizes, for each element's outermost atoms, however deep those lie. Each is within a sphere whose radius is about 0.4 of its atom's shortest bond, so a change in that bond at the face changes the value by that alone.", "The cut leaves half of one plane on each side, and a face that ends in a whole plane can have very different values.", "The cut breaks 26.2 Sr–O (2.61 Å) bonds per nm², for the two new faces together.", "The slab is bare and stoichiometric. A learned potential (PET-OMat) chose its cut and starting positions, from which r²SCAN relaxed it. A reconstruction may have been missed, and no other thickness was tried.", "The remaining notes are on the crystal's structure and ground state.", "Without a U, r²SCAN can turn an insulating oxide or halide with moments into a metal.", "r²SCAN can give a metal moments that are too large, or that the real one lacks, and can choose the wrong order."], "caution": "Some of these results are doubtful; see the notes after them.", "values": {"surface_energy_J_per_m2": 1.31, "work_function_eV": 1.07, "tensile_surface_stress_averaged_over_directions_N_per_m": -0.1, "outer_atoms_move_out_from_slab_middle_A": {"Sr": -0.34}, "moment_within_spheres_of_topmost_atoms_μB": {"Cu": 0.44}, "their_moment_within_spheres_in_the_crystal_μB": {"Cu": 0.46}}, "structure": {"cell": {"a": 3.909, "c": 3.445}, "sites": [["Sr", "1a", 0, 0, 0], ["Cu", "1d", 0.5, 0.5, 0.5], ["O", "2e", 0, 0.5, 0.5]], "relaxed_in": "r²SCAN", "starting_structure": "a calculated one from the Open Quantum Materials Database", "slab": {"atoms": 32, "thickness_A": 13.8, "surface_cell": {"a": 5.53, "b": 5.53, "gamma": 90.0}}}, "ground_state": {"method": "r²SCAN", "program": "dft", "energy_above_hull_meV_per_atom": 9, "magnetic_order": "antiferromagnetic"}, "notes_on_the_results": {"notes": ["A work function as low as this is doubtful, and the real one is probably higher.", "Another cut of this face gives 1.3 J/m².", "The remaining notes are on the crystal's structure and ground state.", "The crystal lies 9 meV per atom above another structure of this formula, one from the Materials Project in space group Cmcm."]}, "run_times": {"this_property": ["The learned potential PET-OMat, first guess at the structure, which DFT may not use (16 atoms): 17 s on 4 vCPUs (AMD EPYC).", "The learned potential PET-OMat, screening and relaxations of candidate slabs, 4 runs: from 39 s (at most 96 atoms, 1 face) to 4.4 min (at most 96 atoms, 8 faces) on 16 vCPUs (AMD EPYC), summing to 8.0 min.", "r²SCAN relaxation in a fixed cell (48 atoms, 25 k-points, spin-polarised, cell with vacuum, 5 steps): 14 min on 16 vCPUs (Intel Xeon).", "r²SCAN relaxation in a fixed cell, 4 runs (spin-polarised, cell with vacuum): from 43 s (32 atoms, 49 k-points, 5 steps) to 3.1 min (64 atoms, 25 k-points, 6 steps) on 16 vCPUs (AMD EPYC), summing to 5.7 min.", "r²SCAN single point (48 atoms, 49 k-points, spin-polarised, cell with vacuum): 4.2 min on 16 vCPUs (AMD EPYC).", "r²SCAN single point, 6 runs (spin-polarised): from 27 s (16 atoms, 10×10×10 k-mesh) to 4.4 min (16 atoms, 1,274 k-points) on 16 vCPUs (AMD EPYC), summing to 11 min.", "Together these used 12 vCPU-hours.", "These runs were for 4 cuts of its faces together."]}}